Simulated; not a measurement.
{"material": "amorphous Si₅₆H₄₄ at 1.948 g/cm³", "nominal_atomic_percent": {"H": 44.0, "Si": 56.0}, "how_its_cells_were_made": "Learned potentials (NEPs) cooled 6 melts of about 146 atoms (starting temperature 2000 to 2300 K) at 17 to 280 K/ps, at the stated density. Of several coolings of each, the amorphous one of lowest energy was annealed by the learned potential PET-MAD. The amorphous ones were 6 from NEP89. VASP, in r²SCAN+rVV10 without spin, then relaxed each glass's atoms at 0 K. Springs hindered gas molecules from forming while it was hot. The density is an input. So fast a quench leaves far more dangling bonds than a real film has, and the composition may really crystallise or unmix.", "cells": 6, "density": {"method": "It's an input.", "g_per_cm3": 1.95}, "pressure": {"method": "The static pressure at that density, in r²SCAN+rVV10 by our DFT code.", "known_error": "It was within 1.5 GPa of VASP's in 19 films. It depends on the quench, and isn't a prediction of a deposited film's stress.", "gpa": 4.0}, "thermal_conductivity": {"method": "Calculated by the harmonic theory of Allen and Feldman, in r²SCAN+rVV10 without spin, by our plane-wave PAW DFT code. That relaxed each cell's atoms again at its volume, to 0.003 eV/Å, and found its force constants by perturbation theory, at 500 eV and the k-point (¼, ¼, ¼). They were interpolated to 4×4×4 wavevectors, with the long-ranged forces of the Born charges. Those forces are left out in cells 4 and 6, where the filled and empty levels at that k-point, which may be a defect's, lie within 0.5 eV, and the levels there are smeared by 0.05 eV. A mode's diffusivity sums its couplings to the others by the heat flux, and we gave that sum's delta function a Gaussian's standard deviation of 1.1 meV, which is four spacings of the lower half of the modes. The modes have Bose–Einstein statistics, and the structure is frozen at every temperature. Anharmonicity, the long free paths of sound waves, any electrons' heat and a film's interfaces are left out.", "known_error": "It failed its check, and can read far too low. For 17 films of silicon nitride, silicon and carbon at room temperature, it gave a median 0.7 of the measured value, and 0.4 to 1.0 for eight in ten. It told them apart no better than one constant does. Hydrogenated silicon came out at a third of the measured value, and a bulk diamond-like carbon at under a tenth. Three carbon films read 0.8 to 1.5 at room temperature, and 0.4 to 0.9 at 100 K.", "numerical_tests": "In tests on ten networks' cells, more k-points moved the value at 300 K by 1% or less, and the Born charges' forces by up to 3%. Twice the atoms raised silicon's by 11%. VASP's force constants, with our own sum, agreed within about 1% in one cell.", "cautions": ["Some of these results are doubtful; see the notes after them."], "at_300_k_w_per_m_k": 0.525, "its_standard_error_over_the_cells": 0.008, "by_cell_at_300_k_w_per_m_k": {"1": 0.526, "2": 0.529, "3": 0.493, "4": 0.543, "5": 0.545, "6": 0.517}, "thermal_diffusivity_at_300_k_mm2_per_s": 0.293, "by_temperature_w_per_m_k": {"100 K": 0.325, "150 K": 0.409, "200 K": 0.463, "250 K": 0.5, "300 K": 0.525, "400 K": 0.556, "500 K": 0.573, "600 K": 0.583}, "notes_on_the_results": {"cautions": ["In cell 6, halving or doubling the Gaussian changes the value at 100 K by 11%."]}}, "minimum_thermal_conductivity": {"method": "Cahill and Pohl's formula, for comparison, with the speeds of sound from Voigt's averages of VASP's r²SCAN+rVV10 elastic constants. For those a learned potential proposed how the ions follow a strain.", "known_error": "For 17 films, the value at 300 K was a median 0.75 of the measured one, and 0.55 to 1.5 for eight in ten. It told them apart no better than one constant does.", "longitudinal_and_transverse_speeds_km_per_s": [6.57, 3.69], "at_300_k_w_per_m_k": 1.1, "at_high_temperature_w_per_m_k": 1.3}, "thermodynamics": {"method": "Our harmonic sums over the same r²SCAN+rVV10 modes of our DFT code, at constant volume.", "known_error": "They weren't checked against measurements. They leave out anharmonicity, expansion, the glass transition and the configurational entropy.", "heat_capacity_j_per_g_k": {"100 K": 0.34, "150 K": 0.525, "200 K": 0.689, "250 K": 0.82, "300 K": 0.922, "400 K": 1.06, "500 K": 1.15, "600 K": 1.22}, "vibrational_entropy_at_300_k_j_per_k_and_mole_of_atoms": 14.4, "zero_point_energy_mev_per_atom": 127.0}, "vibrations": {"method": "Our sums over the same harmonic r²SCAN+rVV10 modes and Allen–Feldman diffusivities of our DFT code, with the cells pooled. A participation ratio is 1 where all atoms share a mode's energy equally.", "known_error": "They weren't checked against measurements. In four cells of various glasses, VASP's wavenumbers agreed within about 5 cm⁻¹ (root mean square). So small a cell describes the lowest band poorly, and overstates a localised mode's participation ratio.", "columns": ["per cent of the modes", "their mean diffusivity in mm²/s", "per cent of the conductivity at 300 K", "their mean participation ratio at Γ", "per cent of the infrared intensity at Γ, by the Born charges of cells 1, 2, 3 and 5"], "by_wavenumber_per_cm": {"0 to 200": [22.3, 0.555, 68.8, 0.33, 1.6], "200 to 400": [15.4, 0.219, 16.2, 0.25, 2.2], "400 to 600": [26.5, 0.114, 11.3, 0.23, 13.6], "600 to 800": [15.7, 0.089, 3.6, 0.09, 38.3], "800 to 1000": [5.2, 0.014, 0.1, 0.04, 11.4], "1000 to 1200": [0.2, 0.0, 0.0, 0.01, 0.1], "1600 to 1800": [0.1, 0.002, 0.0, 0.01, 0.9], "1800 to 2000": [0.1, 0.01, 0.0, 0.01, 2.3], "2000 to 2200": [8.8, 0.005, 0.0, 0.01, 21.2], "2200 to 2400": [5.6, 0.008, 0.0, 0.02, 6.9]}}, "dielectric_response": {"method": "Perturbation theory in r²SCAN+rVV10 by our DFT code, on a shifted 2×2×2 mesh, with the ions' part from the harmonic modes at Γ. One soft mode can dominate that part in a cell, so these are medians over cells 1, 2, 3 and 5.", "known_error": "These weren't checked against measurements, and defect levels in a quenched cell's gap can inflate them. In 16 cells the electronic constant was a median 7% above that of a method in VASP, and the static one 11%.", "electronic_dielectric_constant": 9.31, "static_dielectric_constant": 11.6, "mean_born_charges_e": {"H": -0.58, "Si": 0.46}}, "run_times": ["r²SCAN+rVV10 relaxation, perturbation theory with a field and Allen–Feldman sums in our DFT code, 4 runs (145 to 146 atoms): 2,090 to 2,413 s each on 16 vCPUs (AMD EPYC).", "r²SCAN+rVV10 relaxation, perturbation theory and Allen–Feldman sums in our DFT code, 2 runs (146 atoms): 1,989 to 2,190 s each on 16 vCPUs (AMD EPYC)."]}